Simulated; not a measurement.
{"title": "Selective deposition: binding and first reactions of Hf(OtBu)₄ [tetrakis(tert-butoxo)hafnium] on Ru(0001), with a quarter layer of O in hcp hollows (2×2)", "notation": "A star marks what is bound to the surface. OtBu is tert-butoxo.", "series": [{"series": "Selective deposition: Hf(OtBu)₄ [tetrakis(tert-butoxo)hafnium] on each surface", "what_changes": "the surface"}, {"series": "Selective deposition: each precursor on Ru(0001), with a quarter layer of O in hcp hollows (2×2)", "what_changes": "the precursor"}], "method": {"slab": "The slab was cut from the bulk crystal, with 4 atomic layers. The lowest 2 are held at the bulk's places. Its pattern was then repeated in a wider cell. For this record DFT relaxed all but the 56 held atoms of the slab's 119 (Ru₁₁₂O₇), in a periodic cell of 14.27 by 14.27 Å at 120° (1.76 nm²) that is 30 Å high.", "dft": "Plane-wave PAW DFT, with a cutoff of 540 eV (around which the plane waves fade out), a 3×3 mesh of k-points shifted from Γ by 0.5 and 0.5 of a step, Gaussian smearing of 0.2 eV and a dipole correction. Each gas is one molecule in a box, at the same cutoff. Structures were converged on r²SCAN+rVV10's own forces, to 0.03 eV/Å unless a doubt says otherwise, by our optimiser, in which a learned potential only chooses the next point. Each energy is then a single point with a search for lower electronic states, magnetic ones included. The values in optB88-vdW, rev-vdW-DF2 and RPBE are such single points on r²SCAN+rVV10's structures, and not those methods' own minima or saddles. RPBE has no dispersion term, so can put a state that dispersion binds, as it does a large adsorbed molecule, far too high.", "search_for_poses": "Poses of the whole molecule were proposed by the learned potential PET-MAD-S 1.6.0 and another learned potential, from 240 starts and by brief heating. DFT relaxed 6 of the lowest. The bound state is the lowest that stayed whole, of those and of the reactions' own starts, and a lower one may exist.", "search_for_reactions": "The sorts of reaction were chosen by rule, from the molecule's groups and the face's sites. Each was searched with the potential PET-MAD (PET-MAD-S 1.6, learned from r²SCAN without spin), with D3(BJ) added, from many docked starts at a few sites of each kind and from the lowest poses, by climbing from half-made bonds and by driving them. DFT followed the likeliest paths of the likeliest sorts, going by their tops and by how firmly their products are held. A product is its own path's, and a lower one may lie at another site. A saddle has a negative curvature in DFT, and was followed down on both sides. No barrier was searched for between the gas, the bound state and a path's own start. A lower path, or another reaction altogether, may exist.", "warnings": "The optimiser's points go through the program's interface for dynamics, which can warn of a trajectory's energy whenever the search jumps to an unrelated structure. A real change of electronic state at a given structure shows against its single point, and is then listed as a doubt.", "states": "All of these are r²SCAN+rVV10's, unless a key names another method. An atom's number is its place in the cell, and a bonded neighbour is any atom within about 1.3 times the sum of the covalent radii, which at a saddle can be a mere contact. Energies count from the surface before the step, with any arriving gas far away. An imaginary wavenumber is from DFT's curvature along a direction that the optimiser's model gave, so its size is a lower limit. Where a molecule has no bound empty level, its LUMO is a state of its box. A d band's centre is taken from 10 eV below the Fermi level to 5 eV above. The dipole is the whole cell's, and is positive where its positive end is on top. Lists of vibrations hold the other atoms still, and so can give a smaller imaginary one. Positions are those of the molecule and the atoms that hold it, with the vacuum along +z."}, "known_errors": ["This method's transition states missed our check against measurements: r²SCAN+rVV10 put 18 of 19, mostly of small molecules on silicon and metals, lower against the gas than experiments do, and was off by 0.38 eV on average (76% of their mean size, or 3.7 decades in a rate at 250 °C), and rev-vdW-DF2 by 0.30 eV (59%). A second check judged r²SCAN+rVV10's mean errors by pass marks that we fixed beforehand. Its measurements are mostly of small molecules, and its desorptions mostly of weakly bound ones, near 200 K. The 55 free-energy barriers to desorption from metals were 22% off, mostly too high, which passes, but is no better than guessing one value for all (rev-vdW-DF2 was 30% off, mostly too low, and misses). Without Au and Ag r²SCAN+rVV10's error is 32%, which would miss. The 31 on bare oxides and graphite were 18% off, which passes (rev-vdW-DF2 was 29% off, and misses). The 20 prefactors of desorption were 1.5 decades off, mostly too high, which only just passes, but is no better than guessing one value for all. The 16 free-energy barriers to a first reaction on metals were 26% off, mostly too low, which misses (rev-vdW-DF2 was 26% off, mostly too low, and misses). The 14 free-energy barriers to a layer's decomposition on metals were 51% off, mostly too high, which misses, and is no better than guessing one value for all (rev-vdW-DF2 was 50% off, and misses). The worst was four times too high, in a perfect layer that left its fragments no free site, and 3 more layers gave no value. The 10 chances that a precursor reacts at a collision were 4.2 decades off, too high in 8, which misses, and is no better than guessing one value for all (rev-vdW-DF2 was 4.0 decades off, too high in 8, and misses). About half of those references are our estimates from the dose that saturates a face, whereas the calculation is for its best site. The 12 chances that H₂ or CH₄ reacts at a collision with a metal were 1.6 decades off, too high in 12, which passes (rev-vdW-DF2 was 1.0 decades off, too high in 10, and passes). The 43 full layers' densities were 27% off, which misses. On metals the outcome was right for 42 of 43 molecules that react on heating, and 18 of 27 that leave whole, which misses. Another 5 of its slowest cases hadn't ended. No rate was checked for a precursor of Mo, Ru or Hf, on a native oxide, or for any precursor on a layer.", "In r²SCAN+rVV10, 39 bound states moved by 0.02 eV on average (1% of the binding), and by 0.2 eV at most. The tops of 34 fastest reactions moved by 0.11 eV (11% of the barrier): four were lower by 0.1 to 0.5 eV, and three were higher, the worst by 0.8 and 1.2 eV. Once a slower reaction's top fell by 0.5 eV, which made it the fastest. Both searches share their potentials and their rules for sites, so they can miss the same path.", "Outside the rates, energies are electronic ones, extrapolated to no smearing, with no zero-point, thermal or entropy terms and no spin–orbit coupling. They hold for this slab and coverage, and the slab's size wasn't varied for this case.", "The face is one ideal slab, without steps, defects or impurities other than any that its description names, and it carries one such molecule in each cell.", "These are calculated steps on ideal slabs, and no forecast of whether or where a film grows, even where the methods agree. A rule that we built on such steps called 22 of 50 published cases of selective deposition rightly (44%), where always saying “no selectivity” gets 25."], "doubts": ["Some of these results are doubtful; see the notes after them."], "binding": {"value": {"quantity": "adsorption energy, which is negative where it binds. With its sign turned it's the barrier to desorption, if none lies in the way of adsorption", "eV": {"r²SCAN+rVV10": -2.3, "optB88-vdW": -1.85, "rev-vdW-DF2": -1.5, "RPBE": 3.01}, "agreement": "The slab's 3 methods with dispersion agree on the sign, and span 0.80 eV, or 35% of r²SCAN+rVV10's value. RPBE, without dispersion, has the opposite sign to r²SCAN+rVV10."}, "relaxed_poses_above_the_lowest_in_r²SCAN+rVV10_eV": "0.00, 0.14, 0.17, 0.31, 0.35, 0.39. These are the relaxations' own energies, before any search for a lower magnetic state.", "held_by": "1 bond between its Hf and the face's O, 1 bond between its Hf and the face's Ru, 1 bond between its O and the face's Ru and 1 bond between its C and the face's Ru", "shortest_distances_Å": {"its Hf to the face's O": 2.17, "its Hf to the face's Ru": 2.86, "its O to the face's Ru": 2.22}, "its_most_stretched_bond": "Hf–O, by 19%", "states": {"the surface alone": {"bonded_neighbours_Å": {"Ru100": "O113 2.00, 9 Ru at 2.54 to 2.86", "O113": "Ru100 2.00, Ru92 2.00, Ru85 2.00"}, "bader_charges_e": {"Ru100": 0.24, "O113": -0.93}, "work_function_eV": 5.29, "d_band_centres_from_the_fermi_level_eV": {"Ru100": -1.87}, "dipole_e_Å": -0.15}, "the free molecule": {"bonded_neighbours_Å": {"Hf120": "O125 1.92, O167 1.92, O139 1.92, O153 1.92"}, "bader_charges_e": {"Hf120": 2.64}, "homo_lumo_gap_eV": {"r²SCAN+rVV10": 5.77}}, "the bound molecule": {"bonded_neighbours_Å": {"Ru100": "O113 2.06, 9 Ru at 2.54 to 2.73, Hf120 2.86", "O113": "Ru100 2.06, Ru112 2.12, Ru85 2.14, Hf120 2.17", "Hf120": "O139 1.93, O153 1.95, O125 2.15, O113 2.17, O167 2.28, Ru100 2.86"}, "bader_charges_e": {"Ru100": 0.02, "O113": -1.07, "Hf120": 2.6, "sum over the atoms from the gas": 0.17}, "work_function_eV": 4.21, "dipole_e_Å": 0.9}}, "vibrations": {"method": "r²SCAN+rVV10, harmonic, with imaginary wavenumbers written as negative", "moving_atoms": "C16H36HfO6", "zero_point_energy_less_the_reactants_eV": 0.03, "wavenumbers_per_cm": [3184, 3166, 3162, 3160, 3135, 3135, 3126, 3125, 3119, 3118, 3115, 3114, 3112, 3102, 3101, 3097, 3095, 3093, 3089, 3081, 3077, 3073, 3047, 3039, 3035, 3029, 3028, 3026, 3022, 3019, 3016, 2984, 2924, 2893, 2773, 2682, 1522, 1511, 1509, 1501, 1499, 1497, 1493, 1491, 1484, 1483, 1481, 1479, 1476, 1472, 1470, 1469, 1463, 1463, 1459, 1457, 1452, 1438, 1435, 1426, 1408, 1404, 1401, 1388, 1385, 1377, 1376, 1372, 1370, 1358, 1313, 1307, 1254, 1253, 1248, 1247, 1241, 1239, 1236, 1217, 1189, 1179, 1158, 1146, 1057, 1043, 1039, 1037, 1037, 1034, 1021, 998, 995, 970, 957, 949, 941, 928, 920, 917, 914, 912, 910, 907, 902, 865, 857, 845, 794, 787, 756, 728, 565, 548, 529, 522, 517, 509, 491, 487, 480, 479, 471, 469, 466, 458, 419, 418, 412, 403, 398, 390, 382, 381, 371, 366, 358, 350, 322, 314, 298, 284, 281, 279, 276, 270, 262, 259, 252, 243, 238, 228, 222, 219, 202, 184, 181, 173, 165, 164, 159, 145, 139, 130, 128, 125, 118, 100, 84, 77, 73, 67, 63, 55, 44, 39, 37]}, "positions_Å": "Ru85 0.55 10.94 12.32; Ru92 -0.02 8.19 12.43; Ru100 2.53 9.15 12.24; Ru106 -2.00 10.01 12.30; Ru109 7.15 8.24 12.29; Ru112 3.01 11.71 12.28; O113 2.08 10.49 13.74; Hf120 2.32 8.78 15.07; C121 -0.43 8.84 16.95; C122 -0.91 8.65 15.51; C123 -1.73 9.86 15.09; C124 -1.76 7.38 15.48; O125 0.23 8.53 14.61; H126 -1.29 8.79 17.62; H127 0.26 8.04 17.22; H128 0.08 9.79 17.09; H129 -2.48 10.13 15.84; H130 -2.38 9.59 14.21; H131 -1.10 10.72 14.89; H132 -1.34 6.60 16.10; H133 -1.81 6.97 14.46; H134 -2.78 7.59 15.80; C135 2.33 11.57 18.34; C136 2.28 11.51 16.82; C137 3.43 12.33 16.21; C138 0.97 12.11 16.30; O139 2.39 10.12 16.45; H140 3.26 11.13 18.70; H141 2.27 12.61 18.69; H142 1.49 11.01 18.77; H143 3.20 13.39 16.29; H144 4.37 12.15 16.72; H145 3.55 12.09 15.15; H146 0.90 12.00 15.21; H147 0.10 11.64 16.76; H148 0.94 13.17 16.53; C149 2.71 5.95 18.05; C150 2.25 5.78 16.60; C151 3.08 4.72 15.88; C152 0.79 5.32 16.59; O153 2.36 7.03 15.92; H154 2.44 5.06 18.62; H155 3.79 6.08 18.12; H156 2.22 6.81 18.50; H157 4.13 4.99 15.81; H158 2.70 4.58 14.86; H159 3.00 3.76 16.40; H160 0.72 4.30 16.95; H161 0.19 5.95 17.25; H162 0.39 5.36 15.58; C163 6.92 8.32 14.81; C164 5.59 8.65 15.49; C165 5.72 9.95 16.26; C166 5.28 7.53 16.46; O167 4.52 8.76 14.48; H168 7.73 8.22 15.54; H169 6.86 7.33 14.31; H170 7.25 9.15 14.16; H171 6.55 9.87 16.96; H172 4.81 10.11 16.83; H173 5.89 10.79 15.60; H174 6.12 7.41 17.15; H175 5.13 6.59 15.93; H176 4.40 7.76 17.04"}, "reactions": [{"sort": "scission of its Hf–OtBu bond", "equation": "Hf(OtBu)₄ → Hf(OtBu)₃* + OtBu*", "reacting_bonds": {"where_the_path's_search_began": "with only the ligand brought to a Ru atom bonded to one O and nine Ru", "bonds_to_break": ["Hf120–O167"], "pairs_that_the_search_drew_together": ["O167–Ru85"]}, "outcome": "One saddle was found on the path. The product has a lower form, which a learned potential found and DFT relaxed, and the way to it wasn't calculated. The reaction energy is that form's.", "doubts": ["Some of these results are doubtful; see the notes after them."], "values": [{"quantity": "barrier, from the bound molecule to the highest saddle", "eV": {"r²SCAN+rVV10": 0.35, "optB88-vdW": 0.35, "rev-vdW-DF2": 0.33, "RPBE": 0.06}, "agreement": "The slab's 3 methods with dispersion span 0.02 eV, or 6% of r²SCAN+rVV10's value."}, {"quantity": "energy of the highest saddle, from the reactants apart", "eV": {"r²SCAN+rVV10": -1.94, "optB88-vdW": -1.49, "rev-vdW-DF2": -1.17, "RPBE": 3.07}, "agreement": "The slab's 3 methods with dispersion agree on the sign, and span 0.77 eV, or 40% of r²SCAN+rVV10's value. RPBE, without dispersion, has the opposite sign to r²SCAN+rVV10."}, {"quantity": "reaction energy with all the products on the surface, from the reactants apart", "eV": {"r²SCAN+rVV10": -3.07, "optB88-vdW": -2.69, "rev-vdW-DF2": -2.31, "RPBE": 1.77}, "agreement": "The slab's 3 methods with dispersion agree on the sign, and span 0.76 eV, or 25% of r²SCAN+rVV10's value. RPBE, without dispersion, has the opposite sign to r²SCAN+rVV10."}], "notes": ["Where two minima follow each other on the path, the saddle between them wasn't located. They can differ in conformation or in bonding."], "states": [{"state": "the path's start", "is": "a minimum", "energy_eV": -2.21, "lengths_Å": {"Hf120–O167": 2.18, "O167–Ru85": 2.24}, "bonded_neighbours_Å": {"Ru85": "O167 2.24, 9 Ru at 2.58 to 2.81", "Hf120": "O153 1.93, O125 1.94, O113 2.15, O167 2.18, O139 2.25, Ru100 2.90", "O167": "C164 1.45, Hf120 2.18, Ru85 2.24"}, "bader_charges_e": {"Ru85": 0.19, "Hf120": 2.6, "O167": -1.16, "sum over the atoms from the gas": 0.17}, "work_function_eV": 4.25, "dipole_e_Å": 0.86, "other_bonds_since_the_reactants": "Ru100–Hf120, Ru106–H173, Ru107–O113, Ru109–C138 and O113–Hf120 formed, and Ru85–O113 parted"}, {"state": "intermediate 1", "is": "a minimum", "energy_eV": -2.05, "lengths_Å": {"Hf120–O167": 3.29, "O167–Ru85": 2.0}, "other_bonds_since_the_reactants": "Ru86–Hf120, Ru100–Hf120, Ru106–H173, Ru107–O113, Ru109–H146 and O113–Hf120 formed, and Ru85–O113 parted"}, {"state": "the saddle", "is": "a saddle", "energy_eV": -1.94, "lengths_Å": {"Hf120–O167": 4.03, "O167–Ru85": 1.99}, "imaginary_wavenumber_per_cm": 79, "bonded_neighbours_Å": {"Ru85": "O167 1.99, 9 Ru at 2.57 to 2.80", "Hf120": "O153 1.92, O125 1.92, O139 1.98, O113 2.06, Ru100 3.01, Ru86 3.31", "O167": "C164 1.42, Ru85 1.99"}, "bader_charges_e": {"Ru85": 0.3, "Hf120": 2.57, "O167": -1.07, "sum over the atoms from the gas": 0.27}, "work_function_eV": 4.17, "dipole_e_Å": 0.94, "other_bonds_since_the_reactants": "Ru86–Hf120, Ru100–Hf120, Ru107–O113, Ru109–H146 and O113–Hf120 formed, and Ru85–O113 parted"}, {"state": "the path's end", "is": "a minimum", "energy_eV": -2.28, "lengths_Å": {"Hf120–O167": 4.85, "O167–Ru85": 2.1}, "bonded_neighbours_Å": {"Ru85": "O167 2.10, 9 Ru at 2.55 to 2.80", "Hf120": "O125 1.92, O153 1.93, O139 1.93, O113 2.10, Ru100 3.07", "O167": "C164 1.45, Ru85 2.10, Ru99 2.14"}, "bader_charges_e": {"Ru85": 0.2, "Hf120": 2.57, "O167": -1.05, "sum over the atoms from the gas": 0.25}, "work_function_eV": 4.28, "dipole_e_Å": 0.83, "other_bonds_since_the_reactants": "Ru99–O167, Ru100–Hf120, Ru107–O113 and O113–Hf120 formed, and Ru85–O113 parted"}, {"state": "the settled product", "bonded_neighbours_Å": {"Ru85": "O167 2.14, 9 Ru at 2.57 to 2.78", "Hf120": "O153 1.91, O125 1.92, O139 2.07, O113 2.09, O114 2.43, Ru86 2.78", "O167": "C164 1.46, Ru106 2.11, Ru85 2.14, Ru99 2.22"}, "bader_charges_e": {"Ru85": 0.15, "Hf120": 2.59, "O167": -1.05}, "work_function_eV": 4.1, "dipole_e_Å": 1.02}], "vibrations_at_its_top": {"method": "r²SCAN+rVV10, harmonic, with imaginary wavenumbers written as negative", "moving_atoms": "C16H36HfO5", "zero_point_energy_less_the_reactants_eV": -0.02, "wavenumbers_per_cm": [3162, 3137, 3129, 3126, 3123, 3122, 3118, 3109, 3107, 3103, 3103, 3100, 3097, 3097, 3096, 3093, 3093, 3090, 3087, 3075, 3071, 3060, 3055, 3033, 3028, 3027, 3022, 3021, 3021, 3019, 3015, 3010, 2991, 2747, 2674, 2634, 1529, 1511, 1508, 1501, 1497, 1496, 1490, 1485, 1484, 1481, 1478, 1477, 1475, 1471, 1470, 1466, 1465, 1464, 1457, 1454, 1452, 1441, 1435, 1433, 1403, 1400, 1397, 1389, 1379, 1376, 1376, 1372, 1366, 1330, 1311, 1291, 1253, 1251, 1249, 1248, 1246, 1236, 1233, 1226, 1194, 1180, 1161, 1150, 1050, 1048, 1040, 1040, 1038, 1032, 1029, 1009, 1004, 985, 967, 955, 950, 947, 923, 922, 917, 913, 909, 907, 906, 891, 884, 874, 799, 792, 779, 776, 577, 551, 538, 531, 522, 491, 480, 474, 471, 466, 463, 458, 453, 434, 406, 394, 382, 372, 364, 359, 358, 348, 341, 324, 318, 313, 300, 295, 291, 280, 275, 274, 265, 251, 249, 243, 228, 225, 221, 185, 183, 172, 153, 151, 138, 124, 119, 108, 102, 100, 94, 87, 81, 69, 63, 59, 51, 44, 38, 34, 22, -88]}, "positions_Å": {"the saddle": "Ru85 0.46 10.92 12.36; Ru86 4.62 7.43 12.51; Ru100 2.58 9.09 12.32; Ru109 7.16 8.25 12.30; O113 1.58 8.01 13.84; Hf120 3.03 8.45 15.23; C121 2.81 11.82 17.73; C122 3.53 11.51 16.42; C123 5.03 11.76 16.59; C124 2.98 12.38 15.29; O125 3.30 10.16 16.07; H126 3.02 12.84 18.05; H127 1.73 11.71 17.62; H128 3.15 11.14 18.50; H129 5.41 11.26 17.48; H130 5.21 12.83 16.70; H131 5.57 11.42 15.71; H132 3.58 12.13 14.38; H133 3.13 13.44 15.47; H134 1.93 12.17 15.11; C135 5.68 8.21 17.14; C136 6.03 7.64 15.77; C137 6.40 6.17 15.94; C138 7.18 8.41 15.15; O139 4.88 7.81 14.90; H140 4.85 7.65 17.58; H141 6.54 8.14 17.80; H142 5.39 9.26 17.05; H143 7.11 6.08 16.77; H144 5.52 5.57 16.18; H145 6.87 5.74 15.05; H146 7.52 7.86 14.23; H147 6.91 9.44 14.95; H148 8.08 8.39 15.78; C149 2.44 4.89 16.11; C150 1.75 6.00 16.89; C151 0.28 6.09 16.49; C152 1.89 5.79 18.39; O153 2.38 7.25 16.57; H154 1.97 3.93 16.30; H155 2.37 5.09 15.03; H156 3.49 4.83 16.38; H157 0.18 6.31 15.43; H158 -0.23 6.87 17.06; H159 -0.22 5.14 16.68; H160 1.42 4.86 18.69; H161 2.95 5.74 18.66; H162 1.43 6.61 18.94; C163 -0.98 12.05 16.18; C164 -0.68 10.79 15.37; C165 -1.98 10.21 14.84; C166 0.00 9.73 16.22; O167 0.20 11.18 14.32; H168 -1.48 12.79 15.56; H169 -1.62 11.82 17.04; H170 -0.05 12.49 16.55; H171 -2.60 9.75 15.62; H172 -1.73 9.33 14.18; H173 -2.60 10.98 14.38; H174 -0.61 9.47 17.09; H175 0.97 10.07 16.57; H176 0.14 8.82 15.63", "the settled product": "Ru85 0.50 10.91 12.32; Ru86 4.54 7.41 12.29; Ru99 -1.45 12.63 12.42; Ru106 -1.99 10.01 12.28; Ru109 7.12 8.21 12.41; O113 3.04 7.68 13.77; O114 5.11 5.90 13.58; Hf120 4.69 7.79 15.04; C121 3.13 10.47 17.56; C122 3.99 10.78 16.34; C123 5.27 11.50 16.74; C124 3.21 11.64 15.34; O125 4.31 9.55 15.71; H126 2.85 11.39 18.08; H127 2.22 9.95 17.26; H128 3.68 9.83 18.25; H129 5.92 11.62 15.87; H130 5.81 10.94 17.50; H131 5.04 12.48 17.14; H132 3.87 11.89 14.50; H133 2.88 12.58 15.79; H134 2.34 11.10 14.97; C135 6.83 7.99 17.14; C136 7.64 7.94 15.84; C137 8.43 6.63 15.84; C138 8.52 9.18 15.77; O139 6.73 7.95 14.70; H140 6.24 7.09 17.29; H141 7.52 8.07 17.98; H142 6.18 8.86 17.17; H143 7.73 5.79 15.84; H144 9.08 6.55 14.97; H145 9.05 6.57 16.73; H146 9.11 9.19 14.86; H147 7.90 10.08 15.79; H148 9.21 9.20 16.62; C149 2.10 5.28 16.19; C150 3.48 5.35 16.84; C151 3.36 5.49 18.35; C152 4.32 4.14 16.46; O153 4.14 6.52 16.36; H154 1.55 4.41 16.53; H155 1.52 6.18 16.42; H156 2.20 5.21 15.10; H157 2.86 4.62 18.78; H158 2.79 6.38 18.61; H159 4.35 5.57 18.80; H160 3.86 3.22 16.82; H161 4.42 4.07 15.37; H162 5.32 4.22 16.90; C163 -0.48 12.09 15.91; C164 -1.03 10.81 15.30; C165 -2.47 10.57 15.70; C166 -0.18 9.59 15.61; O167 -1.00 11.00 13.85; H168 -0.40 11.99 17.00; H169 0.51 12.32 15.51; H170 -1.14 12.93 15.69; H171 -2.53 10.42 16.78; H172 -2.85 9.67 15.21; H173 -3.10 11.42 15.43; H174 -0.17 9.40 16.68; H175 0.84 9.71 15.26; H176 -0.61 8.71 15.11"}, "notes_on_the_results": {"doubts": ["Hf120–O167 parted between the path's start and intermediate 1, where no saddle was located, so the saddles given are those of other parts of the step.", "At the saddle none of the step's own bonds is clearly forming or breaking: each is either well beyond a bond's length or little changed by the unstable mode, in which O167 moves most. So it's either a very loose saddle or that of another motion on the way, such as a group's turning. Values that rest on it are this path's, and a better path may lie lower."]}}, {"sort": "scission of one of its C–H bonds on the face's metal atoms", "equation": "Hf(OtBu)₄ → C₁₆H₃₅HfO₄* + H*, by C–H scission, on the face's metal atoms", "reacting_bonds": {"where_the_path's_search_began": "at a C bonded to one C and three H, over one Ru atom", "bonds_to_break": ["C163–H169"], "pairs_that_the_search_drew_together": ["H169–Ru109", "C163–Ru109"]}, "outcome": "One saddle was found on the path. The product has a lower form, which a learned potential found and DFT relaxed, and the way to it wasn't calculated. The reaction energy is that form's.", "doubts": ["Some of these results are doubtful; see the notes after them."], "values": [{"quantity": "barrier, from the bound molecule to the highest saddle", "eV": {"r²SCAN+rVV10": 0.56, "optB88-vdW": 0.58, "rev-vdW-DF2": 0.49, "RPBE": 0.58}, "agreement": "The slab's 3 methods with dispersion span 0.09 eV, or 16% of r²SCAN+rVV10's value."}, {"quantity": "energy of the highest saddle, from the reactants apart", "eV": {"r²SCAN+rVV10": -1.73, "optB88-vdW": -1.26, "rev-vdW-DF2": -1.01, "RPBE": 3.58}, "agreement": "The slab's 3 methods with dispersion agree on the sign, and span 0.72 eV, or 42% of r²SCAN+rVV10's value. RPBE, without dispersion, has the opposite sign to r²SCAN+rVV10."}, {"quantity": "reaction energy with all the products on the surface, from the reactants apart", "eV": {"r²SCAN+rVV10": -2.22, "optB88-vdW": -1.74, "rev-vdW-DF2": -1.48, "RPBE": 3.12}, "agreement": "The slab's 3 methods with dispersion agree on the sign, and span 0.74 eV, or 33% of r²SCAN+rVV10's value. RPBE, without dispersion, has the opposite sign to r²SCAN+rVV10."}], "states": [{"state": "the saddle", "is": "a saddle", "energy_eV": -1.73, "lengths_Å": {"C163–H169": 1.58, "H169–Ru109": 1.67, "C163–Ru109": 2.23}, "imaginary_wavenumber_per_cm": 964, "bonded_neighbours_Å": {"Ru109": "H169 1.67, C163 2.23, 9 Ru at 2.59 to 2.75", "C163": "H170 1.09, H168 1.10, C164 1.53, Ru109 2.23", "H169": "Ru109 1.67"}, "bader_charges_e": {"Ru109": 0.11, "C163": -0.19, "H169": -0.03, "sum over the atoms from the gas": 0.02}, "work_function_eV": 4.23, "dipole_e_Å": 0.88, "other_bonds_since_the_reactants": "Ru86–O167, Ru92–O125, Ru98–O167, Ru100–Hf120, Ru106–H130, Ru112–O113 and O113–Hf120 formed, and Ru92–O113 parted"}, {"state": "the settled product", "bonded_neighbours_Å": {"Ru109": "C163 2.13, 9 Ru at 2.56 to 2.73", "C163": "H168 1.09, H170 1.10, C164 1.53, Ru109 2.13", "H169": "Ru87 1.87, Ru95 1.89, Ru101 1.91"}, "bader_charges_e": {"Ru109": 0.16, "C163": -0.22, "H169": -0.24}, "work_function_eV": 4.29, "dipole_e_Å": 0.82}], "notes_on_the_results": {"doubts": ["By the path's end, Ru86–O167, Ru98–O167, Ru100–Hf120 and O113–Hf120 formed, and Hf120–O167 parted too. The energies include that."]}}], "other_sorts_that_were_searched": [{"sort": "scission of one of its C–H bonds at the face's O", "equation": "Hf(OtBu)₄ → C₁₆H₃₅HfO₄* + H*, by C–H scission, with the H going to the face's O", "outcome": "The potential ranked it behind those above, so DFT didn't follow it."}], "rates": {"about": "Rates are by transition-state theory, from each named method's energies on r²SCAN+rVV10's structures, with a value for each temperature. The spread is the range of the methods' logarithms. rev-vdW-DF2 and optB88-vdW are close kin, so their agreement shows little. Gases are ideal, with their translation, rigid rotation, symmetry number and spin. Calculated vibrations are r²SCAN+rVV10's harmonic ones, of the whole molecule and of the surface's light atoms that it engages. A small imaginary one counts as real, and any under 50 cm⁻¹ is raised to that. Estimated vibrations come from a rule of ours, which turns a gas's rigid motions into soft vibrations and is fitted to calculated ones, so their prefactors are only typical ones. On 919 calculated states, most of them outside that fit, it misses the free energy's thermal part by 12% on average (about 13-fold in a rate at 280 °C), and by far more with bulky ligands, so it's shifted to match a like calculated state where there is one. Every site is taken to cover 0.2 nm², to match the calculated one, to ignore its neighbours and to trap each molecule that strikes it while it's empty. Desorption follows from that by detailed balance. “At once” marks a constant over kT/h, about 10¹³ s⁻¹, where this theory fails and no spread is given. A reaction's rate is how fast an unreacted site is converted for good, if that were its only reaction. A product can fall back until its by-product leaves, or until a further step uses it up, which is assumed to take a second. Only the time that a site spends unreacted is counted, so a rate can exceed that step's. An H atom that splits off an arriving molecule on a metal is assumed not to return. The rate includes the wait for a molecule, so it can't exceed the collisions, and methods that all reach that limit may still differ on the barrier. Tunnelling, other conformers and a weakly bound molecule's free gliding are left out, so the spread isn't the whole error. These are single steps on an ideal face, and not rates of growth.", "celsius": [150, 250, 350, 450], "gas_pressure_Pa": 10, "log10_collisions_with_a_site_per_second": [4.1, 4.0, 4.0, 4.0], "the_whole_molecule": {"vibrations": "calculated", "entropy_of_adsorption_J_per_mol_K_at_250_C_and_1_bar": -309, "desorption": {"log10_prefactor_per_second_at_250_C": 23.9, "arrhenius_activation_energy_eV_at_250_C": {"r²SCAN+rVV10": 2.26, "rev-vdW-DF2": 1.47, "optB88-vdW": 1.81}, "log10_rate_constant_per_second": {"r²SCAN+rVV10": [-3.1, 2.1, 5.6, 8.1], "rev-vdW-DF2": [6.4, 9.8, 12.0, "at once"], "optB88-vdW": [2.3, 6.5, 9.2, 11.2], "spread": [9.5, 7.7, 6.4, null]}}, "log10_share_of_sites_taken_if_it_did_not_react": {"r²SCAN+rVV10": [0.0, 0.0, -1.6, -4.1], "rev-vdW-DF2": [-2.3, -5.8, -8.0, -9.7], "optB88-vdW": [0.0, -2.4, -5.3, -7.3], "spread": [2.3, 5.8, 6.4, 5.6]}}, "reactions": [{"equation": "Hf(OtBu)₄ → Hf(OtBu)₃* + OtBu*", "note": "By r²SCAN+rVV10 at 450 °C its product mostly falls back, so its rate rests on the assumed further step, and would be higher if that is quicker.", "vibrations": "calculated", "over_its_transition_state_from_the_bound_molecule": {"log10_prefactor_per_second_at_250_C": 13.7, "arrhenius_activation_energy_eV_at_250_C": {"r²SCAN+rVV10": 0.33, "rev-vdW-DF2": 0.3, "optB88-vdW": 0.33}, "log10_rate_constant_per_second": {"r²SCAN+rVV10": [9.8, 10.6, 11.1, 11.4], "rev-vdW-DF2": [10.1, 10.8, 11.3, 11.6], "optB88-vdW": [9.8, 10.5, 11.0, 11.4], "spread": [0.3, 0.3, 0.3, 0.2]}}, "log10_reverse_rate_constant_per_second": {"r²SCAN+rVV10": [-1.3, 1.1, 2.8, 4.0], "rev-vdW-DF2": [-1.4, 1.1, 2.8, 4.0], "optB88-vdW": [-2.1, 0.5, 2.3, 3.5], "spread": [0.8, 0.6, 0.5, 0.5]}, "log10_rate_of_first_reaching_its_product_per_site_per_second": {"r²SCAN+rVV10": [4.1, 4.0, 4.0, 4.0], "rev-vdW-DF2": [4.1, 4.0, 3.2, 1.9], "optB88-vdW": [4.1, 4.0, 4.0, 3.7], "spread": [0.0, 0.0, 0.8, 2.1]}, "log10_rate_per_site_per_second_if_it_were_the_only_reaction": {"r²SCAN+rVV10": [4.1, 4.0, 4.0, 3.2], "rev-vdW-DF2": [4.1, 3.7, 0.4, -2.1], "optB88-vdW": [4.1, 4.0, 3.4, 0.6], "spread": [0.0, 0.3, 3.6, 5.3]}}, {"equation": "Hf(OtBu)₄ → C₁₆H₃₅HfO₄* + H*, by C–H scission, on the face's metal atoms", "note": "By r²SCAN+rVV10 at 150 °C its H could return within a second, so its rate holds only if that H is carried off.", "vibrations": "calculated and estimated", "over_its_transition_state_from_the_bound_molecule": {"log10_prefactor_per_second_at_250_C": 12.7, "arrhenius_activation_energy_eV_at_250_C": {"r²SCAN+rVV10": 0.46, "rev-vdW-DF2": 0.39, "optB88-vdW": 0.48}, "log10_rate_constant_per_second": {"r²SCAN+rVV10": [7.2, 8.3, 9.0, 9.5], "rev-vdW-DF2": [8.1, 8.9, 9.6, 10.0], "optB88-vdW": [7.0, 8.1, 8.8, 9.4], "spread": [1.1, 0.8, 0.8, 0.6]}}, "log10_reverse_rate_constant_per_second": {"r²SCAN+rVV10": [5.7, 6.6, 7.3, 7.7], "rev-vdW-DF2": [5.9, 6.8, 7.4, 7.9], "optB88-vdW": [5.9, 6.8, 7.4, 7.8], "spread": [0.2, 0.2, 0.1, 0.2]}, "log10_chance_that_a_colliding_molecule_reacts_before_it_leaves": {"r²SCAN+rVV10": [0.0, 0.0, 0.0, 0.0], "rev-vdW-DF2": [0.0, -0.9, -2.5, -3.6], "optB88-vdW": [0.0, 0.0, -0.6, -1.9], "spread": [0.0, 0.9, 2.5, 3.6]}, "log10_rate_per_site_per_second_if_it_were_the_only_reaction": {"r²SCAN+rVV10": [4.1, 4.0, 4.0, 3.9], "rev-vdW-DF2": [4.1, 3.1, 1.5, 0.3], "optB88-vdW": [4.1, 4.0, 3.4, 2.1], "spread": [0.0, 0.9, 2.5, 3.6]}}]}, "notes_on_the_results": {"doubts": ["The face has rearranged under the bound molecule, in that 1 of its Ru–O bonds parted. The binding includes that, and no barrier to it was searched for."]}, "run_times": ["placing of the adsorbate's starts, by geometry alone: 12 s on 4 vCPUs (AMD EPYC).", "relaxations with a learned potential, and not DFT, 2 runs (176 atoms): 2 to 69 s each on one shared H100.", "anneals by molecular dynamics, and relaxations with a learned potential, and not DFT, 3 runs (176 atoms): 58 to 88 s each on one shared H100.", "search for poses with the learned potential PET-MAD-S 1.6.0 and D3 (176 atoms): 2,823 s on 16 vCPUs (AMD EPYC).", "r²SCAN+rVV10 relaxation, with the learned potential PET-MAD choosing the steps, 12 runs (119 to 176 atoms): 268 to 3,197 s each on 32 vCPUs (AMD EPYC, Intel Xeon).", "r²SCAN+rVV10 single point, with a search for lower electronic states, 14 runs (119 to 176 atoms): 1,539 to 10,394 s each on 32 vCPUs (AMD EPYC, Intel Xeon).", "r²SCAN+rVV10 relaxation of a molecule in the DFT code, with the learned potential PET-MAD choosing the steps (57 atoms): 172 s on 16 vCPUs (AMD EPYC).", "r²SCAN+rVV10 single point of a molecule in the DFT code, with a search for lower electronic states (57 atoms): 72 s on 16 vCPUs (AMD EPYC).", "search for the step's paths with the learned potential PET-MAD and D3(BJ), 3 runs (176 atoms): 3,343 to 10,381 s each on 16 vCPUs (AMD EPYC, Intel Xeon).", "r²SCAN+rVV10 search for saddles and their ends in the DFT code, with the learned potential PET-MAD choosing the steps, 2 runs (176 atoms): 6,115 to 10,031 s each on 32 vCPUs (AMD EPYC, Intel Xeon).", "rev-vdW-DF2 single point, with a search for lower electronic states, 4 runs (119 to 176 atoms): 604 to 3,334 s each on 32 vCPUs (AMD EPYC, Intel Xeon).", "optB88-vdW single point, with a search for lower electronic states, 4 runs (119 to 176 atoms): 1,159 to 2,606 s each on 32 vCPUs (AMD EPYC, Intel Xeon).", "RPBE single point, with a search for lower electronic states, 4 runs (119 to 176 atoms): 1,123 to 2,602 s each on 32 vCPUs (AMD EPYC, Intel Xeon).", "rev-vdW-DF2 single point of a molecule in the DFT code, with a search for lower electronic states (57 atoms): 38 s on 16 vCPUs (AMD EPYC).", "optB88-vdW single point of a molecule in the DFT code, with a search for lower electronic states (57 atoms): 37 s on 16 vCPUs (AMD EPYC).", "RPBE single point of a molecule in the DFT code, with a search for lower electronic states (57 atoms): 27 s on 16 vCPUs (AMD EPYC).", "rev-vdW-DF2 single points on 3 structures in the DFT code, with a search for lower electronic states, 2 runs (176 atoms): 11,015 to 12,009 s each on 32 vCPUs (Intel Xeon).", "optB88-vdW single points on 3 structures in the DFT code, with a search for lower electronic states, 2 runs (176 atoms): 4,847 to 13,897 s each on 32 vCPUs (AMD EPYC, Intel Xeon).", "RPBE single points on 3 structures in the DFT code, with a search for lower electronic states, 2 runs (176 atoms): 2,272 to 4,510 s each on 32 vCPUs (AMD EPYC, Intel Xeon).", "r²SCAN+rVV10 force constants by finite differences in the DFT code, 24 runs (119 to 176 atoms): 1,118 to 25,618 s each on 32 vCPUs (AMD EPYC, Intel Xeon).", "r²SCAN+rVV10 force constants by finite differences in the DFT code, 2 runs (57 atoms): 1,674 to 1,790 s each on 16 vCPUs (AMD EPYC)."]}